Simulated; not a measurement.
{"defect": "interstitial H", "place": "6.8 Å into the Si from interface 1, the (001) interface of Si₀.₇₅Ge₀.₂₅ under Si", "stack": "Si on Si₀.₇₅Ge₀.₂₅(001)", "series": ["interstitial H in a stack of Si on Si₀.₇₅Ge₀.₂₅(001), by its depth at interface 1, the (001) interface of Si₀.₇₅Ge₀.₂₅ under Si"], "model": "The clean cell has 240 atoms and is 12.3 × 12.3 Å in the plane. It repeats 16 Å of Si₀.₇₅Ge₀.₂₅ and 16 Å of Si, with no vacuum. The cell is a coherent (001) superlattice of 16 Å of Si₀.₇₅Ge₀.₂₅ and 16 Å of Si, with Si₀.₇₅Ge₀.₂₅'s r²SCAN lattice constant in the plane (a = 5.495 Å). The Si is stretched by 0.9%. The alloy is quasi-random, with nearly its mean composition in each plane, and its band edges are those of a small cell that was chosen to match larger random ones'. It was built from the ideal lattices, and r²SCAN relaxed its atoms and, with the alloy ordered, its period.", "method": "Plane-wave PAW DFT in our DFT code, with waves that fade out about a cutoff of 510 eV and end at 561, the one k-point (¼, ¼, ¼) and 0.01 eV of Gaussian smearing. The meta-GGA r²SCAN and the screened hybrid HSE06 each relaxed all the atoms, at a fixed lattice. The learned potential PET-MAD, which knows no charge, relaxed 60 starts near this site and proposed 20 forms. Rough neutral single points, and then the relaxed states' orbitals, suggested which charges could be stable with the Fermi level between about -0.2 and 1.1 eV on HSE06's scale below. No charge past ±4 was tried, nor past ±2 in a cell that differs from the clean one only by an O atom or an added H. r²SCAN relaxed the likeliest forms, and some that were built by rule, with the charge +1, 0 or −1. In each charge that it held, it also relaxed any new form among the lowest two that another learned potential found from those forms and 32 or more distortions. That search had two rounds, whose starts and forms are counted together, repeats included. The second had more and other distortions, and handed up to twice as many forms to r²SCAN. HSE06 relaxed the lowest of them and further starts, with the charge +1, 0 or −1. Each charge's lowest state was then solved again, in every functional, with a free spin and a search for lower electronic states. A charge counts only if it stays at the defect. Its periodic images are removed by this study's own solution of Komsa and Pasquarello's model, with a Gaussian charge and a fitted dipole between layers of calculated permittivity, lined up at the far atoms. As a check, HSE06 relaxed each state again in a cell of twice the area, without that search. A layer's band edges are calculated apart, in the same functional on a k-mesh, and lined up by the potential at its inner atoms. They are the bulk material's, and lack a thin layer's confinement, though a monolayer's are those of the lone sheet. A crystal's have r²SCAN's shift from spin–orbit coupling, which nothing else has, and a glass's lie in the tails of its bands. No energy has vibrations or temperature.", "known_errors": "Against 10 measured levels of dangling bonds at Si and SiC under SiO₂, HSE06 was 0.58 eV off on average (28% of the gap). That failed our check, as it did no better between like cases than predicting no change. On Si its +1/0 levels were on average 0.31 eV too low (28%), and its 0/−1 levels 0.13 eV too high (12%). On SiC those of a C adatom over a second-layer C, which may not be the measured centre, were 2.01 eV too high (62%). Against 46 measured levels of main-group defects in bulk crystals, placed in the middle of such stacks' channels, HSE06 gave a value for 43, and was 0.13 eV off on average (7% of the gap). That missed our marks, but beat predicting no change between like cases. Against 24 measured levels of transition metals placed likewise, HSE06 was 0.18 eV off on average (13% of the gap). That passed our check. Against 7 measured valence offsets of heterojunctions, HSE06 was 0.12 eV off on average (23% of their size). That missed our marks, but beat predicting no change between like cases. HSE06's isotropic hyperfine couplings were a median of 22% from 9 measured ones. That missed our marks, but beat predicting no change between like cases. A 4×4 k-mesh moved r²SCAN's formation energies of seven defects by up to 0.03 eV (about 1%) in a stack on Si that is 12 Å wide, and a Si vacancy's by 0.18 eV (about 5%) in one of 11 Å. The search for forms had one round unless the method says two, and it can miss a lower one, above all in a glass. After one round, a harder search put some charge over 0.1 eV lower in r²SCAN in 18 of 70 random defects, by 0.55 eV on average (19% of those formation energies) and up to 1.3. After two, a third round did so in 8 of 50 others, by 0.47 eV on average (23% of those formation energies) and up to 1.0. A state with fewer than two unpaired electrons had our DFT code's light search for lower electronic states, and its standard one lowered none of 180 such states. In 139 defects, VASP's r²SCAN levels on the same structures differed by 0.02 eV on average (0.8% of the first layer's HSE06 gap).", "notes": ["In charge +1 it lies 5.4 Å into the Si from interface 1, the (001) interface of Si₀.₇₅Ge₀.₂₅ under Si.", "In HSE06 the conduction band of Si reaches into the gap of Si₀.₇₅Ge₀.₂₅, to 0.82 eV, so a level or a Fermi level over that lies in that band."], "conventions": "Edges, levels and orbitals count from each functional's own valence edge of Si₀.₇₅Ge₀.₂₅, where that layer comes nearest to the defect. A formation energy has the Fermi level there, and exchanges atoms with H₂ molecules. Atoms keep their numbers in the clean stack. The near atoms' places count from the defect's centre, with z across the layers. Each is at its periodic image nearest that, so a bond may cross the cell's edge. An IAO charge is an atom's charge in our DFT code's intrinsic atomic orbitals. A distortion includes any shift of whole layers against each other, which so small a cell can exaggerate.", "band_edges_eV": {"HSE06": {"Si₀.₇₅Ge₀.₂₅": {"valence": 0.0, "conduction": 1.01}, "Si": {"valence": -0.16, "conduction": 0.82}}, "HISS": {"Si₀.₇₅Ge₀.₂₅": {"valence": 0.0, "conduction": 1.27}, "Si": {"valence": -0.18, "conduction": 1.07}}, "TASK": {"Si₀.₇₅Ge₀.₂₅": {"valence": 0.0, "conduction": 0.94}, "Si": {"valence": -0.14, "conduction": 0.71}}, "r²SCAN": {"Si₀.₇₅Ge₀.₂₅": {"valence": 0.0, "conduction": 0.67}, "Si": {"valence": -0.14, "conduction": 0.47}}, "G₀W₀ from HSE06, in the bulk crystal, on HSE06's scale, with no like correction to the defect's levels": {"known_error": "G₀W₀'s edges aren't shown to be better than the hybrids'. It has no vertex terms or vibrations, its gap of Si is 1.41 eV, or 26% over the 1.12 measured at room temperature, and a start from r²SCAN made seven crystals' gaps 6 to 15% narrower.", "Si₀.₇₅Ge₀.₂₅": {"valence": -0.55, "conduction": 0.72}, "Si": {"valence": -0.71, "conduction": 0.55}}}, "lowest held charges as the Fermi level rises through the gap of Si₀.₇₅Ge₀.₂₅": {"HSE06": ["+1", "−1"], "HISS": ["+1", "−1"], "TASK": ["+1", "−1"], "r²SCAN": ["+1", "−1"]}, "charge_transition_levels": [{"charges": "+1/0", "eV": {"HSE06": 0.7, "HISS": 0.94, "TASK": 0.52, "r²SCAN": 0.4}, "against Si₀.₇₅Ge₀.₂₅": {"in the gap": ["HSE06", "HISS", "TASK", "r²SCAN"]}, "in_HSE06": {"both_charges_can_be_the_lowest": false, "mass_weighted_distortion_angstrom_root_u": 5.3, "note": "The two charges differ in their bonds, so the distortion and any relaxation energy include that rebonding, which may have a barrier.", "from the edges of Si₀.₇₅Ge₀.₂₅, eV": {"over_valence": 0.7, "under_conduction": 0.31}, "from the edges of Si, eV": {"over_valence": 0.86, "under_conduction": 0.12}, "at the fixed atoms of charge 0": {"vertical_level_eV": 0.65, "relaxation_energy_eV": 0.05}, "eV in a cell of twice the area": 0.71}}, {"charges": "+1/−1", "eV": {"HSE06": 0.58, "HISS": 0.83, "TASK": 0.47, "r²SCAN": 0.37}, "against Si₀.₇₅Ge₀.₂₅": {"in the gap": ["HSE06", "HISS", "TASK", "r²SCAN"]}, "in_HSE06": {"both_charges_can_be_the_lowest": true, "mass_weighted_distortion_angstrom_root_u": 6.1, "note": "The two charges differ in their bonds, so the distortion and any relaxation energy include that rebonding, which may have a barrier.", "from the edges of Si₀.₇₅Ge₀.₂₅, eV": {"over_valence": 0.58, "under_conduction": 0.43}, "from the edges of Si, eV": {"over_valence": 0.74, "under_conduction": 0.24}, "eV in a cell of twice the area": 0.58}}, {"charges": "0/−1", "eV": {"HSE06": 0.46, "HISS": 0.72, "TASK": 0.41, "r²SCAN": 0.33}, "against Si₀.₇₅Ge₀.₂₅": {"in the gap": ["HSE06", "HISS", "TASK", "r²SCAN"]}, "in_HSE06": {"both_charges_can_be_the_lowest": false, "mass_weighted_distortion_angstrom_root_u": 5.7, "note": "The two charges differ in their bonds, so the distortion and any relaxation energy include that rebonding, which may have a barrier.", "from the edges of Si₀.₇₅Ge₀.₂₅, eV": {"over_valence": 0.46, "under_conduction": 0.55}, "from the edges of Si, eV": {"over_valence": 0.62, "under_conduction": 0.36}, "at the fixed atoms of charge −1": {"vertical_level_eV": 0.11, "relaxation_energy_eV": 0.35}, "eV in a cell of twice the area": 0.45}}], "U = E(q+1) + E(q−1) − 2E(q), in eV, by q": {"0": {"HSE06": -0.24, "HISS": -0.22, "TASK": -0.12, "r²SCAN": -0.07}}, "charge_states": [{"charge": "+1", "formation_energy_eV": {"HSE06": 1.04, "HISS": 0.88, "r²SCAN": 1.23}, "in_HSE06": {"net_spin_moment_mu_B": 0, "atoms": [{"atom": "H241", "bonds_angstrom": {"Si170": 1.59, "Si152": 1.591}, "bond_angles_degrees": [179.1], "iao_charge": -0.14}, {"atom": "Si152", "bonds_angstrom": {"H241": 1.591, "Si162": 2.342, "Si142": 2.345, "Si150": 2.346}, "bond_angles_degrees": [100.3, 100.6, 101.9, 115.8, 116.2, 117.5], "iao_charge": 0.23, "iao_charge_in_the_clean_stack": 0.0}, {"atom": "Si170", "bonds_angstrom": {"H241": 1.59, "Si160": 2.343, "Si180": 2.345, "Si172": 2.345}, "bond_angles_degrees": [100.6, 100.8, 101.2, 116.0, 116.1, 117.4], "iao_charge": 0.23, "iao_charge_in_the_clean_stack": 0.0}], "new_bonds_angstrom": {"Si152–H241": 1.59, "Si170–H241": 1.59}, "broken_bonds_angstrom": {"Si152–Si170": 3.18}, "largest_move_of_a_host_atom_angstrom": {"within 5 Å": 0.41, "beyond": 0.04}, "included_correction_for_periodic_images_eV": 0.06, "near_atoms_angstrom": {"Si170": [-0.01, -1.02, -0.44], "Si180": [-0.36, 0.97, 0.74], "H241": [1.22, -0.62, -1.36], "Si190": [1.54, 1.53, 2.04], "Si165": [-0.93, 2.77, -0.69], "Si185": [-2.2, 0.31, 2.07], "Si160": [-1.62, -1.56, -2.05], "Si172": [0.91, -2.83, 0.74], "Si152": [2.46, -0.2, -2.26], "Si192": [2.14, -0.31, 3.39], "Si145": [-2.15, 0.32, -3.39], "Si200": [-1.55, -1.54, 3.4], "Si182": [2.76, -2.14, 2.04], "Si155": [-2.76, 2.16, -2.04], "Si156": [0.93, 3.39, -2.02], "Si189": [-0.96, -3.4, 2.06], "Si150": [1.54, 1.61, -3.45], "Si162": [4.07, 0.34, -0.65], "Si142": [2.82, -2.19, -3.44]}}, "change of HSE06's formation energy in a cell of twice the area, eV": 0.0}, {"charge": "0", "formation_energy_eV": {"HSE06": 1.74, "HISS": 1.81, "r²SCAN": 1.63}, "in_HSE06": {"net_spin_moment_mu_B": 1, "atoms": [{"atom": "H241", "bonds_angstrom": {"Si170": 1.63, "Si180": 1.634}, "bond_angles_degrees": [179.8], "iao_charge": -0.11}, {"atom": "Si170", "bonds_angstrom": {"H241": 1.63, "Si172": 2.323, "Si152": 2.329, "Si160": 2.33}, "bond_angles_degrees": [99.9, 100.0, 101.4, 116.4, 116.5, 117.5], "iao_charge": 0.07, "iao_charge_in_the_clean_stack": 0.0}, {"atom": "Si180", "bonds_angstrom": {"H241": 1.634, "Si165": 2.323, "Si185": 2.33, "Si190": 2.33}, "bond_angles_degrees": [99.5, 99.9, 101.4, 116.5, 116.6, 117.6], "iao_charge": 0.07, "iao_charge_in_the_clean_stack": 0.0}], "new_bonds_angstrom": {"Si170–H241": 1.63, "Si180–H241": 1.63}, "broken_bonds_angstrom": {"Si170–Si180": 3.26}, "largest_move_of_a_host_atom_angstrom": {"within 5 Å": 0.45, "beyond": 0.05}, "hirshfeld_spins": {"Si180": 0.18, "Si170": 0.17}, "hyperfine_couplings_MHz": [{"atom": "Si170", "isotope": "Si-29", "isotropic": -116.5, "principal_values": [-171.9, -88.9, -88.8]}, {"atom": "Si180", "isotope": "Si-29", "isotropic": -115.0, "principal_values": [-171.3, -87.0, -86.9]}, {"atom": "H241", "isotope": "H-1", "isotropic": -51.9, "principal_values": [-64.9, -64.8, -26.1]}, {"atom": "Si172", "isotope": "Si-29", "isotropic": 5.7, "principal_values": [5.2, 5.3, 6.7]}], "localised_orbitals": [{"eV": 0.67, "spin": "up", "filling": 1.0, "share_on_the_near_atoms": 0.53, "largest_shares": {"Si180": 0.14, "Si170": 0.14, "H241": 0.08}}], "included_correction_for_periodic_images_eV": 0.0, "near_atoms_angstrom": {"H241": [0.0, 0.0, 0.0], "Si170": [0.42, -1.27, -0.93], "Si180": [-0.43, 1.28, 0.93], "Si190": [1.56, 1.6, 2.09], "Si160": [-1.57, -1.59, -2.1], "Si152": [2.21, -0.34, -2.1], "Si185": [-2.22, 0.34, 2.09], "Si172": [0.95, -2.86, 0.68], "Si165": [-0.96, 2.86, -0.69], "Si192": [2.14, -0.31, 3.37], "Si200": [-1.54, -1.53, 3.38], "Si150": [1.53, 1.53, -3.38], "Si145": [-2.14, 0.3, -3.39], "Si189": [-0.93, -3.37, 2.02], "Si182": [2.76, -2.15, 2.02], "Si156": [0.93, 3.37, -2.03], "Si155": [-2.77, 2.14, -2.03]}}, "change of HSE06's formation energy in a cell of twice the area, eV": 0.01, "higher_forms_without_the_electronic_search": {"HSE06": [{"eV_higher": 0.22, "net_spin_moment_mu_B": 1, "new_bonds_angstrom": {"Si165–H241": 1.65}}], "r²SCAN": [{"eV_higher": 0.25, "net_spin_moment_mu_B": 1, "new_bonds_angstrom": {"Si165–H241": 1.63}}]}}, {"charge": "−1", "formation_energy_eV": {"HSE06": 2.2, "HISS": 2.54, "r²SCAN": 1.96}, "in_HSE06": {"net_spin_moment_mu_B": 0, "atoms": [{"atom": "H241", "bonds_angstrom": {"Si165": 1.702}, "iao_charge": -0.24}], "new_bonds_angstrom": {"Si165–H241": 1.7}, "largest_move_of_a_host_atom_angstrom": {"within 5 Å": 0.35, "beyond": 0.05}, "included_correction_for_periodic_images_eV": 0.05, "near_atoms_angstrom": {"Si180": [-0.32, 0.85, 0.69], "Si170": [0.3, -0.95, -0.69], "Si190": [1.52, 1.53, 2.01], "Si152": [2.14, -0.3, -2.03], "Si165": [-0.65, 2.86, -0.48], "Si185": [-2.17, 0.29, 2.02], "Si160": [-1.54, -1.53, -2.04], "Si172": [0.92, -2.78, 0.67], "H241": [0.66, 3.29, 0.51], "Si155": [-2.64, 2.19, -1.93], "Si145": [-2.15, 0.34, -3.36], "Si192": [2.15, -0.3, 3.36], "Si200": [-1.55, -1.54, 3.38], "Si182": [2.76, -2.15, 2.02], "Si150": [1.54, 1.53, -3.41], "Si189": [-0.93, -3.38, 2.02], "Si156": [0.96, 3.39, -2.09]}}, "change of HSE06's formation energy in a cell of twice the area, eV": 0.0}], "agreement_of_the_functionals": {"formation_energies_of_one_sign": "3 of 3"}, "run_times": ["r²SCAN relaxation in our DFT code, 21 runs (240 to 241 atoms): 57 to 657 s each on 16 vCPUs (AMD EPYC, Intel Xeon).", "search of the defect's forms with the learned potential PET-MAD, 2 runs (241 atoms): 323 to 413 s each on 16 vCPUs (AMD EPYC).", "r²SCAN single point with a search for lower states in our DFT code, 4 runs (240 to 241 atoms): 108 to 234 s each on 16 vCPUs (AMD EPYC, Intel Xeon 6975P-C).", "r²SCAN rough single points on the proposed forms in our DFT code, 3 runs (241 atoms): 148 to 196 s each on 16 vCPUs (Intel Xeon).", "relaxations with a learned potential, and not DFT, 6 runs (241 atoms): 3 to 10 s each on one shared H100.", "HSE06 relaxation in our DFT code (240 atoms): 16 s on one H200.", "HSE06 single point with a search for lower states in our DFT code (240 atoms): 34 s on one H200.", "HSE06 relaxation in our DFT code, 3 runs (241 atoms): 544 to 785 s each on 16 vCPUs (AMD EPYC 9755, Intel Xeon).", "HSE06 relaxation in our DFT code, 3 runs (241 atoms): 502 to 884 s each on 32 vCPUs (AMD EPYC, AMD EPYC 9755, Intel Xeon).", "HSE06 single point with a search for lower states in our DFT code, 5 runs (241 atoms): 39 to 53 s each on one H100.", "HISS single point with a search for lower states in our DFT code, 3 runs (241 atoms): 51 to 96 s each on one H100.", "HISS single point with a search for lower states in our DFT code (240 atoms): 56 s on one H200.", "TASK single point with a search for lower states in our DFT code, 3 runs (241 atoms): 12 to 15 s each on one H100.", "TASK single point with a search for lower states in our DFT code (240 atoms): 107 s on 16 vCPUs (AMD EPYC).", "HSE06 relaxation in our DFT code, 4 runs (480 to 481 atoms): 31 to 61 s each on one H100."]}